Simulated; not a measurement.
{"formula": "Ba2In3Al4Sn", "space_group": "P-4m2", "property": "relaxed structure and formation energy", "method": {"name": "r²SCAN", "program": "dft", "known_error": "On alloys and other crystals with few anions or none in our tests, it missed measured formation enthalpies by 0.05 eV per atom and volumes by 1.5% on average. Its competing phases and elements may have used any of our builds. Put on one zero, their energies agreed within 0.13 meV per atom in nine of ten, but about one magnetic run in fifty ended in another state."}, "notes": ["A learned potential took the relaxation's first steps, and DFT finished it. No distortion of lower symmetry was looked for, except any that an order of spins or orbitals brings, so the crystal may be unstable against one.", "The values with spin–orbit coupling rest on a further run, with no atom moved. All the others leave it out.", "The hull is built from a list of measured and predicted phases of these elements, in the same method. Most of those were relaxed by a learned potential and then loosely by DFT, which in a few left the potential's cell as it was.", "The states at the Fermi level are averaged over about 0.1 eV.", "A label such as In1 counts that element's sites, in the structure's order.", "Our list of phases has no other structure of this formula, so none was compared.", "r²SCAN puts grey tin, the reference for Sn, about 0.1 eV per atom too far below white tin, the metal (against the real difference in Mehl et al., arXiv:2010.07168). So a metal's formation energy can be about 0.1 eV too high for each Sn atom, as our fit to measured intermetallics also finds, with a wide scatter. That changes its energy above the hull only where elemental Sn is a competing phase."], "structure": {"cell": {"a": 4.859, "c": 11.403}, "sites": [["Ba", "2g", 0, 0.5, 0.2528], ["In", "1a", 0, 0, 0], ["In", "2g", 0, 0.5, 0.6292], ["Al", "1c", 0.5, 0.5, 0.5], ["Al", "1d", 0, 0, 0.5], ["Al", "2g", 0, 0.5, 0.8695], ["Sn", "1b", 0.5, 0.5, 0]], "relaxed_in": "r²SCAN", "before_relaxation": {"source": "a calculated one from the Alexandria database", "space_group": "P-4m2", "cell": {"a": 4.862, "c": 11.55}, "sites": [["Ba", "2g", 0, 0.5, 0.2536], ["In", "1a", 0, 0, 0], ["In", "2g", 0, 0.5, 0.6291], ["Al", "1c", 0.5, 0.5, 0.5], ["Al", "1d", 0, 0, 0.5], ["Al", "2g", 0, 0.5, 0.8679], ["Sn", "1b", 0.5, 0.5, 0]]}}, "values": {"formation_energy_eV_per_atom": -0.367, "energy_above_hull_meV_per_atom": 42, "cohesive_energy_eV_per_atom": 3.26, "band_gap_eV": 0.0, "states_at_fermi_level_per_eV_per_atom": 0.23, "unenhanced_sommerfeld_coefficient_mJ_per_K2_per_mol_of_atoms": 0.54, "density_g_per_cm3": 5.22, "volume_Å3_per_atom": 26.92, "magnetic_order": "none", "formation_energy_with_spin_orbit_eV_per_atom": -0.37, "band_gap_with_spin_orbit_eV": 0.0, "states_at_fermi_level_with_spin_orbit_per_eV_per_atom": 0.23, "dimensions_of_bonding": 3, "is_polar": false, "nearest_neighbours_Å": {"In–Al": 2.74, "Al–Sn": 2.85, "Ba–In": 3.69}, "neighbours": {"Ba": "6 In (4 at 3.69 and 2 at 3.77 Å), 8 Al (4 at 3.71 and 4 at 3.72 Å) and 2 Sn at 3.77 Å", "In1": "4 Al at 2.85 Å, 4 Sn at 3.44 Å and 4 Ba at 3.77 Å [distorted cuboctahedron]", "In2": "5 Al (1 at 2.74 and 4 at 2.84 Å) and 4 Ba at 3.69 Å", "Al1 and Al2": "4 In at 2.84 Å, 4 Al at 3.44 Å and 4 Ba at 3.72 Å", "Al3": "3 In (1 at 2.74 and 2 at 2.85 Å), 2 Sn at 2.85 Å and 4 Ba at 3.71 Å", "Sn": "4 Al at 2.85 Å, 4 In at 3.44 Å and 4 Ba at 3.77 Å [distorted cuboctahedron]"}, "lowest_mixture_of_other_formulas": [{"formula": "BaInSn", "space_group": "P6_3/mmc", "share_of_atoms": 0.3, "formation_energy_eV_per_atom": -0.702, "structure_is_from": "OQMD"}, {"formula": "BaAl4", "space_group": "I4/mmm", "share_of_atoms": 0.25, "formation_energy_eV_per_atom": -0.28, "structure_is_from": "the Materials Project"}, {"formula": "BaIn4", "space_group": "I4/mmm", "share_of_atoms": 0.25, "formation_energy_eV_per_atom": -0.513, "structure_is_from": "the Materials Project"}, {"formula": "Al", "share_of_atoms": 0.2}], "energy_above_that_mixture_meV_per_atom": 42}, "notes_on_the_results": {"notes": ["The formation energy is relative to bcc Ba, tetragonal In, fcc Al and grey Sn.", "No moments survive from a start with parallel spins."]}, "run_times": {"relaxation_and_ground_state": ["The learned potential PET-MAD, first guess at the structure, which DFT may not use (10 atoms): 11 s on 4 vCPUs (AMD EPYC).", "r²SCAN single point, 4 runs (10 atoms): from 11 s (147 k-points, light settings) to 17 s (147 k-points, spin-polarised, light settings) on 4 vCPUs (AMD EPYC), summing to 57 s.", "r²SCAN relaxation (10 atoms, 144 k-points, 5 steps): 11 s on 16 vCPUs (AMD EPYC).", "r²SCAN single point with band energies (10 atoms, 192 k-points, bands at 104 k-points): 10 s on 16 vCPUs (AMD EPYC).", "r²SCAN single point with density of states (10 atoms, 72 k-points, 576-point k-mesh for the density of states): 20 s on 4 vCPUs (AMD EPYC).", "r²SCAN+SOC single point with density of states (10 atoms, 72 k-points, 576-point k-mesh for the density of states): 30 s on 16 vCPUs (AMD EPYC).", "Together these used 19 vCPU-minutes."]}}